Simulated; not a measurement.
{"property": "binding energies and charge levels of a defect pair", "host": "diamond", "formula": "C", "space_group": "Fd-3m", "defect": "Al on a site of C next to Ge on a site of C", "symbol": "Al_C–Ge_C", "method": "The defects' values and the gaps are calculated by DFT, and not measured. The main ones are the hybrid HSE06's, with r²SCAN's beside them where those were obtained. The program is the DFT code, a plane-wave PAW code, at 420 eV, with one mean-value k-point in each supercell. In every functional the cell is held at r²SCAN's lattice, and the host's sites and the distances between them are r²SCAN's. At each charge r²SCAN relaxed many starts in the small cell (sites, bonds made or broken, spins and random moves), and the best of those in the main cell. HSE06 then relaxed the best few at the charges that might be stable, with further starts where a carrier might settle on one atom. In the main cell the lowest states' energies add r²SCAN's change from that k-point to a 2×2×2 mesh. Charged cells have Kumagai and Oba's correction (Phys. Rev. B 89, 195205), by our own code, with the static permittivity. Band edges are the perfect crystal's in the same functional, a hybrid's from a coarse mesh plus r²SCAN's change to a fine one, and they aren't shifted to the measured gap. As a check of the size, r²SCAN's lowest structures were relaxed again in the large cell. There is no spin–orbit coupling, dispersion term or vibrational energy. Each run's spin is collinear and fixed. Open shells with no net spin were tried only on dangling bonds in a covalent crystal, or where some moments had turned over by themselves. Holes on separate anions were mostly tried only with parallel spins, so their net spin is undecided.", "known_error": "Against 60 measured levels of pairs, most of them in Si and none a deep one in an oxide, this method's HSE06 missed by 0.09 eV on average and by at most 0.42, so close levels or spins may be in the wrong order, and 14 of the 60 came out metastable or at or beyond a band's edge. Against 18 measured binding energies HSE06 missed by 0.21 eV on average and by at most 0.74, nearly always binding too strongly. Other functionals' values weren't checked against measurements. Levels in wide-gap oxides and nitrides are probably less sure, since they move with the share of exact exchange. The large cell moved about 95% of r²SCAN's levels and bindings by 0.09 eV or less, though it tends to move a layered host's further. Searching 61 defects again, with three times the random moves, found a lower state in HSE06 for 5 of them, by 0.2 to 0.5 eV, and at 7 of 183 stable charges.", "definitions": "The two parts are nearest neighbours of their kinds of site, and an interstitial lies beside its partner or on an atom beside it. A binding energy is the separate parts' energy less the pair's, so it's positive where they attract. At a fixed charge the parts share it in the cheapest way that their counted states allow, which may leave a hole (h⁺) or an electron (e⁻) to the crystal. At a given Fermi level each has its own stable charge, and electrons come and go at that level. A neutral defect is the lowest of its neutral state and its charged ones with their carriers given to the crystal, at the band's edge or self-trapped. Each charge has the lowest sites, shape and spin that were found for it, so a level may join states on unlike sites. Levels are thermodynamic. Stable charges, structures and unlabelled values are HSE06's. A level at or just beyond an edge is of a localised state, and may lie inside the real gap, above all where HSE06's is too narrow. Another functional's values are for the same charges, from its own valence band, and may lie outside its own gap. They're left out where no such state was obtained in it, or its lowest isn't counted. A state isn't counted if a carrier has over 30% of its weight spread on the far half of the atoms, so shallow, hydrogen-like levels are missing, and such a donor or acceptor shows as charged across the gap. Nor is one in which the host breaks down at an extreme charge, by joining its anions with more holes than the parts bring or by further atoms leaving their sites, though most that have a milder charge's shape do count, as do most pairs with v_O at +2. Such states weren't searched in full. A state's energy is its cell's less the perfect cell's, with its electrons exchanged at the valence band's top and no reservoir for its atoms. Its nearest atoms are in Å from its middle. An atom's moment is the spin in its share of the cell, which can be a neighbour's dangling bond's. A small v is a vacancy.", "notes_with_values_in_HSE06_unless_they_name_another_method": [], "band_gap_eV": {"HSE06": 5.3, "r2SCAN": 4.36}, "binding_energies": {"at_fixed_charge": [{"reaction": "Al_C(+1) + Ge_C(0) → Al_C–Ge_C(+1)", "binding_eV": {"HSE06": 1.62, "r2SCAN": 1.22, "r2SCAN_in_the_large_cell": 1.16}}, {"reaction": "Al_C(0) + Ge_C(0) → Al_C–Ge_C(0)", "binding_eV": {"HSE06": -0.81, "r2SCAN": -0.93, "r2SCAN_in_the_large_cell": -0.92}}, {"reaction": "Al_C(-1) + Ge_C(0) → Al_C–Ge_C(-1)", "binding_eV": {"HSE06": -3.01, "r2SCAN": -3.01, "r2SCAN_in_the_large_cell": -2.96}}], "by_fermi_level_in_HSE06": [{"fermi_level": "the valence band's top", "reaction": "Al_C(+1) + Ge_C(0) → Al_C–Ge_C(+1)", "binding_eV": {"HSE06": 1.62}}, {"fermi_level": "mid-gap", "reaction": "Al_C(-1) + Ge_C(0) → Al_C–Ge_C(0) + e⁻", "binding_eV": {"HSE06": -2.59}}, {"fermi_level": "the conduction band's bottom", "reaction": "Al_C(-1) + Ge_C(0) → Al_C–Ge_C(-1)", "binding_eV": {"HSE06": -3.01}}], "between_neutral_defects_in_HSE06": {"binding_eV": {"HSE06": -0.81}, "with_their_carriers_in_the_crystal": []}, "further_apart_in_r2SCAN": {"charge": -1, "about": "Some pairings beyond nearest neighbours, on the nearest pair's kinds of site, each relaxed once at its spin, with no search. A negative energy means that it's bound more strongly.", "pairings": [{"sites_apart_Å": 2.52, "energy_above_the_nearest_pair_eV": {"r2SCAN": -3.24}}, {"sites_apart_Å": 2.95, "energy_above_the_nearest_pair_eV": {"r2SCAN": -3.35}}, {"sites_apart_Å": 3.56, "energy_above_the_nearest_pair_eV": {"r2SCAN": -3.06}}]}}, "stable_charges_in_HSE06": [1, 0, -1], "charge_transition_levels": [{"transition": "(+1/0)", "above_valence_band_eV": {"HSE06": 2.52, "r2SCAN": 2.04, "r2SCAN_in_the_large_cell": 2.03}, "below_conduction_band_in_HSE06_eV": 2.79}, {"transition": "(0/-1)", "above_valence_band_eV": {"HSE06": 3.08, "r2SCAN": 2.65, "r2SCAN_in_the_large_cell": 2.64}, "below_conduction_band_in_HSE06_eV": 2.23}], "parts_alone": {"Al_C": {"stable_charges_in_HSE06": [1, 0, -1], "charge_transition_levels": [{"transition": "(+1/0)", "above_valence_band_eV": {"HSE06": 0.09, "r2SCAN": -0.12, "r2SCAN_in_the_large_cell": -0.05}, "below_conduction_band_in_HSE06_eV": 5.22}, {"transition": "(0/-1)", "above_valence_band_eV": {"HSE06": 0.88, "r2SCAN": 0.57, "r2SCAN_in_the_large_cell": 0.6}, "below_conduction_band_in_HSE06_eV": 4.43}]}, "Ge_C": {"stable_charges_in_HSE06": [0], "charge_transition_levels": []}}, "states": [{"method": "HSE06, with r²SCAN's change to the finer mesh in its energy", "charge": 2, "stable_for_fermi_levels_eV": null, "net_spin_μB": 1, "structure": "One Ge lies 0.30 Å from a 4-fold site of C, with 3 C at 1.83 to 1.85 Å and 1 Al at 2.26 Å. One Al lies between the sites, with 9 C at 1.77 to 2.17 Å and 1 Ge at 2.26 Å. A 4-fold site of C is empty, 1.24 Å from the Ge and 1.01 Å from the Al. Those two atoms are 2.26 Å apart. No atom near it has a moment of 0.1 μB.", "energy_eV": {"HSE06": -4317.983}, "of_which_Kumagai_Oba_correction_eV": 1.454}, {"method": "HSE06, with r²SCAN's change to the finer mesh in its energy", "charge": 1, "stable_for_fermi_levels_eV": [0.0, 2.52], "net_spin_μB": 0, "structure": "One Al lies 0.98 Å from a 4-fold site of C, with 9 C at 1.78 to 2.18 Å and 1 Ge at 2.25 Å. One Ge lies on a 4-fold site of C, with 3 C at 1.82 Å and 1 Al at 2.25 Å. Those two atoms are 2.26 Å apart.", "energy_eV": {"HSE06": -4318.635}, "of_which_Kumagai_Oba_correction_eV": 0.502, "nearest_atoms": ["Al 0.65 0.65 0.65", "Ge -0.65 -0.65 -0.65", "C -1.04 1.04 1.04", "C 1.03 1.03 -1.04", "C 1.03 -1.04 1.03", "C 0.24 -1.78 -1.78", "C -1.78 -1.78 0.24", "C -1.78 0.24 -1.78", "C 1.92 1.92 0.02", "C 1.92 0.02 1.92", "C 0.01 1.92 1.92"]}, {"method": "HSE06, with r²SCAN's change to the finer mesh in its energy", "charge": 0, "stable_for_fermi_levels_eV": [2.52, 3.08], "net_spin_μB": 1, "structure": "One Al lies 0.71 Å from a 4-fold site of C, with 6 C at 1.75 to 2.07 Å and 1 Ge at 2.16 Å. One Ge lies on a 4-fold site of C, with 3 C at 1.79 Å and 1 Al at 2.16 Å. Those two atoms are 2.16 Å apart. Its largest moments, in μB, are 0.35 on Ge and 0.12 on Al.", "energy_eV": {"HSE06": -4316.12}, "of_which_Kumagai_Oba_correction_eV": 0, "nearest_atoms": ["Al 0.62 0.62 0.62", "Ge -0.62 -0.62 -0.62", "C 1.24 -0.90 1.24", "C 1.24 1.24 -0.90", "C -0.90 1.24 1.24", "C -1.68 0.36 -1.68", "C -1.68 -1.68 0.36", "C 0.36 -1.68 -1.68", "C 2.05 0.16 2.05", "C 2.05 2.05 0.16", "C 0.15 2.05 2.05"], "next_state_found": {"method": "HSE06", "higher_by_eV": {"HSE06": 0.41}, "net_spin_μB": 1, "structure": "One Al lies between the sites, with 9 C at 1.74 to 2.28 Å and 1 Ge at 2.28 Å. One Ge lies on a 4-fold site of C, with 4 C at 1.82 to 2.04 Å and 1 Al at 2.28 Å. A 4-fold site of C is empty, 1.01 Å from the Al and 1.29 Å from the Ge. Those two atoms are 2.28 Å apart. Of the host's other atoms, these have drawn apart: C–C from 1.54 to 2.25 Å. Its largest moments, in μB, are 0.36 on C and 0.35 on C."}}, {"method": "HSE06, with r²SCAN's change to the finer mesh in its energy", "charge": -1, "stable_for_fermi_levels_eV": [3.08, 5.3], "net_spin_μB": 0, "structure": "One Al lies 0.46 Å from a 4-fold site of C, with 6 C at 1.75 to 2.25 Å and 1 Ge at 2.03 Å. One Ge lies on a 4-fold site of C, with 3 C at 1.78 Å and 1 Al at 2.03 Å. Those two atoms are 2.03 Å apart.", "energy_eV": {"HSE06": -4313.041}, "of_which_Kumagai_Oba_correction_eV": 0.125, "nearest_atoms": ["Al 0.59 -0.59 0.59", "Ge -0.59 0.59 -0.59", "C -0.75 -1.39 1.38", "C 1.39 0.75 1.38", "C 1.38 -1.38 -0.75", "C -1.60 -0.45 -1.61", "C 0.45 1.61 -1.61", "C -1.60 1.60 0.45"], "next_state_found": {"method": "HSE06", "higher_by_eV": {"HSE06": 0.57}, "net_spin_μB": 0, "structure": "One Al lies between the sites, with 9 C at 1.71 to 2.36 Å and 1 Ge at 2.32 Å. One Ge lies on a 4-fold site of C, with 4 C at 1.82 to 1.91 Å and 1 Al at 2.32 Å. A 4-fold site of C is empty, 1.03 Å from the Al and 1.32 Å from the Ge. Those two atoms are 2.32 Å apart. Of the host's other atoms, these have drawn apart: C–C from 1.54 to 2.45 Å."}}, {"method": "HSE06, with r²SCAN's change to the finer mesh in its energy", "charge": -2, "stable_for_fermi_levels_eV": null, "net_spin_μB": 1, "structure": "One Al lies 0.93 Å from a 4-fold site of C, with 8 C at 1.71 to 2.24 Å and 1 Ge at 2.23 Å. One Ge lies on a 4-fold site of C, with 4 C at 1.82 to 2.02 Å and 1 Al at 2.23 Å. Those two atoms are 2.23 Å apart. Of the host's other atoms, these have drawn apart: C–C from 1.54 to 2.44 Å. Its largest moments, in μB, are 0.28 on Ge, 0.13 on C and 0.10 on C.", "energy_eV": {"HSE06": -4306.383}, "of_which_Kumagai_Oba_correction_eV": 0.834}], "search": {"charges_tried": [-3, -2, -1, 0, 1, 2, 3], "r2SCAN_relaxations_in_the_small_cell": 330, "r2SCAN_relaxations_in_the_main_cell": 31, "HSE06_relaxations": 12}, "host_crystal": {"lattice": "relaxed in r²SCAN", "primitive_cell_Å": ["0.0000 1.7800 -1.7800", "-1.7800 -1.7800 0.0000", "0.0000 1.7800 1.7800"], "atoms_Å": ["C -1.3350 0.4450 -1.3350", "C -0.4450 1.3350 1.3350"], "static_permittivity_in_r2SCAN_xx_yy_zz": [5.8, 5.8, 5.8], "supercells": {"small": {"atoms": 96, "nearest_image_Å": 8.7}, "main": {"atoms": 216, "nearest_image_Å": 10.7, "matrix": [[-3, 0, 3], [-3, 0, -3], [-3, -6, -3]], "k_point": [0.23, -0.23, -0.25]}, "large": {"atoms": 512, "nearest_image_Å": 14.2}}}, "run_times": ["search of many r²SCAN relaxations, four at a time, in the small cell, 10 runs (96 atoms): 340 to 811 s each on 16 vCPUs (AMD EPYC).", "r²SCAN relaxation, in the main cell, 35 runs: 29 to 113 s each on 8 vCPUs (AMD EPYC).", "HSE06 band edges, in the primitive cell (2 atoms): 8 s on 32 vCPUs (AMD EPYC).", "r²SCAN band edges, in the primitive cell, 2 runs (2 atoms): 6 to 27 s each on 32 vCPUs (AMD EPYC).", "HSE06 relaxation, in the main cell, 13 runs: 4 to 10 s each on one H100.", "r²SCAN single point, in the main cell on 2×2×2 k-points, 18 runs: 30 to 97 s each on 16 vCPUs (AMD EPYC).", "r²SCAN single point, in the main cell, 5 runs: 25 to 57 s each on 8 vCPUs (AMD EPYC).", "r²SCAN relaxation, in the large cell: 44 s on 32 vCPUs (AMD EPYC).", "r²SCAN relaxation, in the large cell, 3 runs: 5 to 8 s each on one H100."]}